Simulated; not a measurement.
{"formula": "C15H11Cl2NOS", "space_group": "P-1", "property": "spin–orbit splittings at the band edges", "method": {"name": "r²SCAN with spin–orbit coupling", "program": "dft", "known_error": "In our tests on 11 semiconductors with no atom heavier than tellurium, r²SCAN's split-off energies were typically 5% under the measured ones (in Carrier and Wei, arXiv:cond-mat/0403409), while its gaps are usually too narrow, and its spin splittings have had only one test against measurement (Sakano et al., arXiv:1205.3005)."}, "notes": ["The bands, and so the gap, were made self-consistent with spin–orbit coupling, with no atom moved.", "The crystal has an inversion, which with time reversal keeps every level twofold, so no band's spins are split.", "Coordinates of k are in the reciprocal axes of the conventional cell.", "The remaining notes are on the crystal's structure and ground state.", "In a crystal of molecules, the gap in r²SCAN+rVV10 was typically 35 to 45% narrower than by G₀W₀ in our tests."], "structure": {"cell": {"a": 7.839, "b": 9.226, "c": 9.85, "alpha": 89.14, "beta": 76.49, "gamma": 73.07}, "sites": [["C", "2i", 0.0124, 0.1909, 0.2909], ["C", "2i", 0.0688, 0.709, 0.9308], ["C", "2i", 0.0919, 0.7448, 0.0611], ["C", "2i", 0.1535, 0.5625, 0.87], ["C", "2i", 0.183, 0.7853, 0.6302], ["C", "2i", 0.1947, 0.6342, 0.131], ["C", "2i", 0.205, 0.0798, 0.0665], ["C", "2i", 0.2571, 0.4515, 0.9392], ["C", "2i", 0.259, 0.6827, 0.5145], ["C", "2i", 0.2755, 0.4883, 0.07], ["C", "2i", 0.2864, 0.8709, 0.668], ["C", "2i", 0.3098, 0.9826, 0.1622], ["C", "2i", 0.437, 0.665, 0.4359], ["C", "2i", 0.4643, 0.8535, 0.5919], ["C", "2i", 0.4622, 0.2496, 0.5232], ["H", "2i", 0.028, 0.8578, 0.1099], ["H", "2i", 0.0637, 0.2809, 0.3217], ["H", "2i", 0.1362, 0.5319, 0.7697], ["H", "2i", 0.1793, 0.6149, 0.4854], ["H", "2i", 0.2108, 0.6625, 0.2327], ["H", "2i", 0.2291, 0.9515, 0.7575], ["H", "2i", 0.3169, 0.3365, 0.8933], ["H", "2i", 0.3542, 0.8645, 0.1226], ["H", "2i", 0.4328, 0.0167, 0.1597], ["H", "2i", 0.4531, 0.0812, 0.3802], ["H", "2i", 0.4971, 0.5837, 0.3469], ["O", "2i", 0.2631, 0.0709, 0.9398], ["N", "2i", 0.0421, 0.1797, 0.1383], ["S", "2i", 0.1549, 0.0074, 0.3329], ["Cl", "2i", 0.2373, 0.2719, 0.6161], ["Cl", "2i", 0.3999, 0.3499, 0.1609]], "relaxed_in": "r²SCAN+rVV10", "starting_structure": "a measured one from the Crystallography Open Database"}, "values": {"r²SCAN_gap_without_the_coupling_eV": 3.59, "r²SCAN_gap_with_the_coupling_eV": 3.59, "valence_top_at": "zone-boundary point k = (0.5, 0, 0)", "conduction_bottom_at": "near k = (0.29, 0.5, 0.04)", "valence_spin_splitting_meV": 0, "valence_spin_splitting_coefficient_α_eV_Å": 0, "conduction_spin_splitting_meV": 0, "conduction_spin_splitting_coefficient_α_eV_Å": 0}, "ground_state": {"method": "r²SCAN+rVV10", "program": "dft", "energy_above_hull_meV_per_atom": 249, "magnetic_order": "none"}, "notes_on_the_results": {"notes": ["Without the coupling, neither edge is a threefold level that lies clear of the other bands, so no split-off energy is given.", "The remaining notes are on the crystal's structure and ground state.", "Its volume ends 6% smaller than in the measured structure from which it began. The calculation leaves out thermal and zero-point expansion."]}, "run_times": {"this_property": ["r²SCAN single point, 2 runs (62 atoms): 9 s (18 k-points) and 24 s (60 k-points) on 16 vCPUs (Intel Xeon).", "r²SCAN single point with band energies, 3 runs (62 atoms, 18 k-points): from 14 s (bands at 15 k-points) to 46 s (bands at 88 k-points) on 16 vCPUs, summing to 83 s.", "r²SCAN+SOC single point with band energies (62 atoms, 18 k-points, with a search for the band edges over many further k-points): 55 s on 16 vCPUs (Intel Xeon).", "Together these used 46 vCPU-minutes."]}}